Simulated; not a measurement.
{"formula": "MgCo6Ge6", "space_group": "P6/mmm", "property": "electric field gradients and quadrupole couplings", "method": {"name": "r²SCAN", "program": "dft", "known_error": "In our tests on 74 crystals, 83 quadrupole couplings of various elements lay typically 10% from the measured ones, and within 25% four times in five, though small ones can be far off."}, "notes": ["The gradients are for atoms at rest. Vzz is the tensor's principal value of largest size. A coupling is the size of eQVzz/h, for the isotope's tabulated quadrupole moment Q (Stone, IAEA, INDC(NDS)-0833, 2021). A site's number counts its element's sites in the structure's order.", "The remaining notes are on the crystal's structure and ground state.", "r²SCAN puts the magnetic metals Cr, Fe and Co too low in energy beside many of their compounds, so one that has been made can seem unstable, most of all where that element is among its competing phases."], "caution": "Some of these results are doubtful; see the notes after them.", "values": {"sites": {"Mg": {"Vzz_1e21_V_per_m2": -1.1, "asymmetry": 0.0, "isotope": "25Mg", "quadrupole_coupling_size_MHz": 5.27, "highest_NQR_line_MHz": 1.58}, "Co": {"Vzz_1e21_V_per_m2": -2.51, "asymmetry": 0.63, "Vzz_axis": "at right angles to c", "isotope": "59Co", "quadrupole_coupling_size_MHz": 25.4, "highest_NQR_line_MHz": 5.22}, "Ge1": {"Vzz_1e21_V_per_m2": -14.4, "asymmetry": 0.0, "isotope": "73Ge", "quadrupole_coupling_size_MHz": 68.3, "highest_NQR_line_MHz": 11.4}, "Ge2": {"Vzz_1e21_V_per_m2": -15.4, "asymmetry": 0.0, "isotope": "73Ge", "quadrupole_coupling_size_MHz": 72.8, "highest_NQR_line_MHz": 12.1}, "Ge3": {"Vzz_1e21_V_per_m2": -5.95, "asymmetry": 0.0, "isotope": "73Ge", "quadrupole_coupling_size_MHz": 28.2, "highest_NQR_line_MHz": 4.7}}}, "structure": {"cell": {"a": 5.017, "c": 7.622}, "sites": [["Mg", "1a", 0, 0, 0], ["Co", "6i", 0.5, 0, 0.2502], ["Ge", "2c", "1/3", "2/3", 0], ["Ge", "2d", "1/3", "2/3", 0.5], ["Ge", "2e", 0, 0, 0.3373]], "relaxed_in": "r²SCAN", "starting_structure": "a measured one from the Crystallography Open Database"}, "ground_state": {"method": "r²SCAN", "program": "dft", "energy_above_hull_meV_per_atom": 50, "magnetic_order": "none"}, "notes_on_the_results": {"notes": ["By Löwdin's projections, Co's d orbitals hold 8.02 electrons, and dxy + dx²−y² − (dxz + dyz)/2 − dz² is +0.08, with z along the axis of Vzz. These counts move charge from anions to cations, so they compare only between sites with like neighbours, and to about 0.03 electron. A positive imbalance makes Vzz more positive, but uneven p orbitals, which aren't counted, often outweigh it.", "At Mg, Ge1, Ge2 and Ge3, a coarser mesh of k-points may change the gradient by up to a quarter, or by 0.04 × 10²¹ V/m² where it is small."]}, "run_times": {"this_property": ["r²SCAN single point with electric field gradients (13 atoms, 1,521 k-points): 14 s on 16 vCPUs (AMD EPYC).", "r²SCAN single point with electric field gradients (13 atoms, 700 k-points): 23 s on 4 vCPUs (AMD EPYC).", "r²SCAN single point (13 atoms, 700 k-points): 37 s on 4 vCPUs (AMD EPYC).", "Together these used 7.7 vCPU-minutes."]}}